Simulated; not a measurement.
{"material": "CuZn(110) on Al-ended Ti₂AlC(0001) (211 MAX structure)", "family": "metal films on conducting carbides and nitrides", "design": {"metal": "CuZn(110)", "substrate": "Ti2AlC(0001):Al"}, "interface": "CuZn(110) on Al-ended Ti₂AlC(0001) (211 MAX structure)", "metal_structure": "caesium chloride", "model": "A clean film on a clean face, at 0 K. It is strained to a common cell with at least six of its atoms to a layer, and never to a smaller one or a multiple of that, even where the two lattices match, so it usually meets the face at many different sites. The work of adhesion is the work to part them, or twice the metal's surface energy if that is less. The contact angle follows from it by the Young–Dupré equation.", "method": "r²SCAN+rVV10 with PAW at 450 eV, in the DFT code. The learned potential PET-MAD searched for the face's reconstruction and the film's placing, and DFT relaxed the lowest that it found, with the ceramic's lower half held and the film's outer layers rigid. There is no dipole correction. Each material's crystal and surface energy, and an insulator's band edges, were calculated once beforehand, and aren't among this design's timed runs.", "check_against_measurements": {"summary": "The work of adhesion was compared with published wetting, mostly read at second hand (Samsonov 1980, Xiao 1996, Nicholas 1998, Frage 2002, and others). Nearly all is of liquid drops, whose works were divided by 0.78, the median ratio of the liquids' measured tensions to the calculated surface energies. Only six pairs on these crystals were scored, too few for a verdict. Changes between Ag, Cu, Co and Ni on TiN were 0.89 J/m² off, against 1.68 for predicting none. The one change of substrate was 2.7 J/m² off, against a single doubtful angle for Co on ZrN, so the least change is supported only for a change of metal. On TiN and TiC, Ag, Cu, Co and Sn came out 0.5 to 1.2 J/m² too high. Pairs that reacted in the laboratory or were disputed were left out, though some are allowed here, such as Co on TiC. The angle was not scored, and the height is unchecked. Those six are all on the rock salt structure. Two that were found later, Cu on Mo₂C and Ag on Ti₂SnC, were missed by 0.1 and 0.2 J/m². The second was calculated to wet fully, so its value is just twice silver's surface energy. The other structures are unchecked, as are films of Sb, Bi and compounds.", "properties": {"work of adhesion": {"bar": "missed, with an error in a change of 1.30 J/m² where at most 0.45 was allowed, on 4 independent changes where 8 were needed", "least_change_taken_as_resolved": "1.5 J/m²"}}}, "known_limit": "The work to part is the strained film's, while the metal's surface energy is the unstrained one. The contact angle, the cap on the work of adhesion and any interface energy therefore mix the two, and may be biased where the strain changes the film's area by over 5%, as it does in this cell. The size of that bias wasn't calculated.", "warnings": ["This face's ending names its highest atoms, or an ionic crystal's highest cation, which needn't make up its whole outer plane.", "The film is perfectly ordered, and none of its elements is let gather at a face. Its contact angle is only formal."], "work_of_adhesion_J_per_m2": 2.66, "work_to_part_J_per_m2": 2.66, "work_to_part_before_sides_relax_J_per_m2": 2.93, "work_to_part_by_PET_MAD_J_per_m2": 2.44, "given_back_as_sides_relax_J_per_m2": {"film": 0.11, "ceramic": 0.16}, "contact_angle_degrees": 50, "metal_surface_energy_J_per_m2": 1.61, "ceramic_surface_energy_mean_of_both_faces_J_per_m2": 2.33, "first_layer_above_highest_ceramic_atom_angstrom": 2.04, "first_layer_to_nearest_ceramic_atom": {"Cu–Al": {"least_angstrom": 2.43, "mean_angstrom": 2.49, "film_atoms": 7, "film_atoms_near_the_least": 7, "near_means_within_angstrom": 0.35}, "Cu–Ti": {"least_angstrom": 4.3, "mean_angstrom": 4.49, "film_atoms": 7, "film_atoms_near_the_least": 5, "near_means_within_angstrom": 0.35}, "Cu–C": {"least_angstrom": 5.37, "mean_angstrom": 5.6, "film_atoms": 7, "film_atoms_near_the_least": 5, "near_means_within_angstrom": 0.35}, "Zn–Al": {"least_angstrom": 2.53, "mean_angstrom": 2.6, "film_atoms": 7, "film_atoms_near_the_least": 7, "near_means_within_angstrom": 0.35}, "Zn–Ti": {"least_angstrom": 4.32, "mean_angstrom": 4.51, "film_atoms": 7, "film_atoms_near_the_least": 6, "near_means_within_angstrom": 0.35}, "Zn–C": {"least_angstrom": 5.53, "mean_angstrom": 5.67, "film_atoms": 7, "film_atoms_near_the_least": 7, "near_means_within_angstrom": 0.35}}, "in_the_top_angstrom_of_a_cell_of_the_bare_face": "1 Al", "area_angstrom2": 88.6, "film_principal_strains": [0.0629, -0.0032], "angle_as_laid_between_film_shortest_in_plane_bond_and_face_shortest_repeat_degrees": 17.5, "k_mesh": [5, 2, 1], "crystals": ["Ti₂AlC is indexed in P63/mmc, with a = 3.049 Å, c = 13.687 Å, as DFT relaxed it. It started from the Materials Project's entry mp-12990, which PET-MAD relaxed first.", "CuZn is indexed in Pm-3m, with a = 2.906 Å, as DFT relaxed it. It started from the Crystallography Open Database's entry 9008814, which PET-MAD relaxed first."], "structure_relaxed_by_PET_MAD": {"cell_angstrom": [[4.574, -2.641, 0.0], [6.099, 15.845, 0.0], [0.0, 0.0, 30.627]], "elements": ["Al", "Al", "Al", "Al", "Al", "Al", "Al", "Al", "Al", "Al", "Al", "Ti", "Ti", "Ti", "Ti", "Ti", "Ti", "Ti", "Ti", "Ti", "Ti", "Ti", "C", "C", "C", "C", "C", "C", "C", "C", "C", "C", "C", "Ti", "Ti", "Ti", "Ti", "Ti", "Ti", "Ti", "Ti", "Ti", "Ti", "Ti", "Al", "Al", "Al", "Al", "Al", "Al", "Al", "Al", "Al", "Al", "Al", "Ti", "Ti", "Ti", "Ti", "Ti", "Ti", "Ti", "Ti", "Ti", "Ti", "Ti", "C", "C", "C", "C", "C", "C", "C", "C", "C", "C", "C", "Ti", "Ti", "Ti", "Ti", "Ti", "Ti", "Ti", "Ti", "Ti", "Ti", "Ti", "Zn", "Zn", "Zn", "Zn", "Zn", "Zn", "Zn", "Cu", "Cu", "Cu", "Cu", "Cu", "Cu", "Cu", "Zn", "Zn", "Zn", "Zn", "Zn", "Zn", "Zn", "Cu", "Cu", "Cu", "Cu", "Cu", "Cu", "Cu", "Zn", "Zn", "Zn", "Zn", "Zn", "Zn", "Zn", "Cu", "Cu", "Cu", "Cu", "Cu", "Cu", "Cu", "Zn", "Zn", "Zn", "Zn", "Zn", "Zn", "Zn", "Cu", "Cu", "Cu", "Cu", "Cu", "Cu", "Cu"], "positions_angstrom": [[4.519, 12.22, 16.957], [7.479, 5.802, 16.965], [6.527, 8.41, 16.93], [6.014, 3.421, 16.905], [4.505, 6.165, 16.853], [4.568, 0.99, 16.859], [3.012, 3.494, 16.796], [3.226, -1.573, 16.867], [1.511, 0.878, 16.826], [7.041, 11.286, 16.954], [6.392, 14.226, 16.983], [6.082, 12.362, 14.632], [4.567, 9.702, 14.74], [7.594, 9.698, 14.637], [3.035, 7.007, 14.614], [6.1, 7.008, 14.644], [6.101, 1.755, 14.595], [4.578, 4.391, 14.61], [4.592, -0.86, 14.6], [3.045, 1.751, 14.591], [9.144, 12.304, 14.697], [1.552, -0.878, 14.623], [7.633, 13.199, 13.504], [6.07, 10.569, 13.516], [9.133, 10.575, 13.491], [4.573, 7.935, 13.529], [7.627, 7.914, 13.521], [3.054, 5.27, 13.452], [6.1, 5.273, 13.467], [1.531, 2.639, 13.442], [4.575, 2.636, 13.449], [4.568, -2.651, 13.498], [3.056, -0.007, 13.449], [4.562, 11.44, 12.36], [7.636, 6.168, 12.354], [6.09, 8.804, 12.368], [6.102, 3.52, 12.307], [4.58, 6.176, 12.329], [4.575, 0.876, 12.3], [3.055, 3.518, 12.3], [3.049, -1.781, 12.333], [1.516, 0.865, 12.313], [7.609, 11.443, 12.35], [6.094, 14.082, 12.344], [6.099, 12.324, 10.059], [4.574, 9.683, 10.059], [7.624, 9.683, 10.059], [3.049, 7.042, 10.059], [6.099, 7.042, 10.059], [6.099, 1.761, 10.059], [4.574, 4.401, 10.059], [4.574, -0.88, 10.059], [3.049, 1.761, 10.059], [9.148, 12.324, 10.059], [1.525, -0.88, 10.059], [4.573, 11.443, 7.792], [7.623, 6.161, 7.792], [6.098, 8.802, 7.792], [6.098, 3.52, 7.792], [4.574, 6.161, 7.792], [4.573, 0.88, 7.792], [3.049, 3.52, 7.792], [9.148, 14.084, 7.792], [1.524, 0.88, 7.792], [7.623, 11.443, 7.792], [6.098, 14.084, 7.792], [7.623, 13.204, 6.618], [6.098, 10.563, 6.618], [9.148, 10.563, 6.618], [4.574, 7.922, 6.618], [7.623, 7.922, 6.618], [3.049, 5.281, 6.618], [6.098, 5.281, 6.618], [1.524, 2.641, 6.618], [4.574, 2.641, 6.618], [10.672, 13.204, 6.618], [3.049, -0.0, 6.618], [6.098, 12.324, 5.5], [4.574, 9.683, 5.5], [7.623, 9.683, 5.5], [3.049, 7.042, 5.5], [6.098, 7.042, 5.5], [6.098, 1.761, 5.5], [4.574, 4.401, 5.5], [4.574, -0.88, 5.5], [3.049, 1.761, 5.5], [9.148, 12.324, 5.5], [7.623, 14.965, 5.5], [12.628, 14.885, 19.191], [12.746, 11.792, 19.129], [17.087, 14.844, 18.988], [15.654, 21.331, 19.064], [15.942, 18.299, 19.084], [15.458, 23.912, 19.024], [19.482, 24.831, 18.992], [14.795, 13.379, 19.145], [10.636, 13.37, 18.869], [14.874, 16.012, 18.843], [17.878, 20.011, 19.17], [13.671, 19.79, 18.906], [17.925, 22.838, 18.948], [17.002, 25.843, 18.999], [14.438, 15.022, 21.101], [14.927, 11.902, 21.106], [14.136, 17.954, 21.002], [17.699, 21.51, 21.102], [13.533, 21.009, 21.089], [17.326, 24.326, 21.022], [16.835, 27.511, 20.979], [12.667, 13.265, 21.111], [19.077, 26.118, 21.11], [12.106, 16.359, 21.146], [15.885, 19.78, 21.079], [16.418, 16.549, 20.915], [15.32, 22.724, 21.153], [19.669, 23.073, 20.964], [12.428, 14.807, 23.072], [12.863, 11.789, 23.072], [16.566, 15.184, 23.072], [15.695, 21.221, 23.072], [16.131, 18.203, 23.072], [15.259, 24.239, 23.072], [19.398, 24.616, 23.072], [14.715, 13.487, 23.072], [10.576, 13.109, 23.072], [14.279, 16.505, 23.072], [17.982, 19.9, 23.072], [13.844, 19.523, 23.072], [17.546, 22.918, 23.072], [17.111, 25.936, 23.072], [14.497, 14.996, 25.127], [14.932, 11.978, 25.127], [14.061, 18.014, 25.127], [17.764, 21.409, 25.127], [13.626, 21.032, 25.127], [17.328, 24.428, 25.127], [16.893, 27.446, 25.127], [12.646, 13.298, 25.127], [19.18, 26.125, 25.127], [12.21, 16.316, 25.127], [15.913, 19.712, 25.127], [16.348, 16.694, 25.127], [15.477, 22.73, 25.127], [19.616, 23.107, 25.127]]}, "structure_relaxed_by_DFT": {"cell_angstrom": [[4.574, -2.641, 0.0], [6.099, 15.845, 0.0], [0.0, 0.0, 30.627]], "elements": ["Al", "Al", "Al", "Al", "Al", "Al", "Al", "Al", "Al", "Al", "Al", "Ti", "Ti", "Ti", "Ti", "Ti", "Ti", "Ti", "Ti", "Ti", "Ti", "Ti", "C", "C", "C", "C", "C", "C", "C", "C", "C", "C", "C", "Ti", "Ti", "Ti", "Ti", "Ti", "Ti", "Ti", "Ti", "Ti", "Ti", "Ti", "Al", "Al", "Al", "Al", "Al", "Al", "Al", "Al", "Al", "Al", "Al", "Ti", "Ti", "Ti", "Ti", "Ti", "Ti", "Ti", "Ti", "Ti", "Ti", "Ti", "C", "C", "C", "C", "C", "C", "C", "C", "C", "C", "C", "Ti", "Ti", "Ti", "Ti", "Ti", "Ti", "Ti", "Ti", "Ti", "Ti", "Ti", "Zn", "Zn", "Zn", "Zn", "Zn", "Zn", "Zn", "Cu", "Cu", "Cu", "Cu", "Cu", "Cu", "Cu", "Zn", "Zn", "Zn", "Zn", "Zn", "Zn", "Zn", "Cu", "Cu", "Cu", "Cu", "Cu", "Cu", "Cu", "Zn", "Zn", "Zn", "Zn", "Zn", "Zn", "Zn", "Cu", "Cu", "Cu", "Cu", "Cu", "Cu", "Cu", "Zn", "Zn", "Zn", "Zn", "Zn", "Zn", "Zn", "Cu", "Cu", "Cu", "Cu", "Cu", "Cu", "Cu"], "positions_angstrom": [[4.522, 12.225, 16.966], [7.48, 5.788, 16.969], [6.534, 8.402, 16.92], [5.985, 3.437, 16.919], [4.522, 6.154, 16.848], [4.525, 1.009, 16.856], [2.967, 3.478, 16.785], [3.238, -1.57, 16.861], [1.508, 0.871, 16.81], [7.042, 11.277, 16.958], [6.404, 14.223, 16.97], [6.085, 12.359, 14.64], [4.566, 9.69, 14.731], [7.595, 9.69, 14.642], [3.031, 6.998, 14.618], [6.103, 7.006, 14.641], [6.091, 1.758, 14.594], [4.572, 4.385, 14.612], [4.587, -0.857, 14.591], [3.034, 1.752, 14.583], [9.141, 12.308, 14.694], [1.548, -0.883, 14.612], [7.627, 13.196, 13.5], [6.072, 10.566, 13.522], [9.131, 10.572, 13.498], [4.572, 7.929, 13.532], [7.627, 7.913, 13.52], [3.049, 5.27, 13.453], [6.099, 5.27, 13.473], [1.524, 2.642, 13.439], [4.568, 2.637, 13.448], [4.564, -2.652, 13.498], [3.049, -0.007, 13.448], [4.562, 11.437, 12.368], [7.637, 6.164, 12.359], [6.087, 8.803, 12.372], [6.096, 3.521, 12.313], [4.579, 6.174, 12.336], [4.569, 0.879, 12.303], [3.05, 3.52, 12.307], [3.047, -1.784, 12.335], [1.511, 0.866, 12.314], [7.608, 11.442, 12.358], [6.088, 14.083, 12.348], [6.099, 12.324, 10.059], [4.574, 9.683, 10.059], [7.624, 9.683, 10.059], [3.049, 7.042, 10.059], [6.099, 7.042, 10.059], [6.099, 1.761, 10.059], [4.574, 4.401, 10.059], [4.574, -0.88, 10.059], [3.049, 1.761, 10.059], [9.148, 12.324, 10.059], [1.525, -0.88, 10.059], [4.573, 11.443, 7.792], [7.623, 6.161, 7.792], [6.098, 8.802, 7.792], [6.098, 3.52, 7.792], [4.574, 6.161, 7.792], [4.573, 0.88, 7.792], [3.049, 3.52, 7.792], [9.148, 14.084, 7.792], [1.524, 0.88, 7.792], [7.623, 11.443, 7.792], [6.098, 14.084, 7.792], [7.623, 13.204, 6.618], [6.098, 10.563, 6.618], [9.148, 10.563, 6.618], [4.574, 7.922, 6.618], [7.623, 7.922, 6.618], [3.049, 5.281, 6.618], [6.098, 5.281, 6.618], [1.524, 2.641, 6.618], [4.574, 2.641, 6.618], [10.672, 13.204, 6.618], [3.049, -0.0, 6.618], [6.098, 12.324, 5.5], [4.574, 9.683, 5.5], [7.623, 9.683, 5.5], [3.049, 7.042, 5.5], [6.098, 7.042, 5.5], [6.098, 1.761, 5.5], [4.574, 4.401, 5.5], [4.574, -0.88, 5.5], [3.049, 1.761, 5.5], [9.148, 12.324, 5.5], [7.623, 14.965, 5.5], [12.607, 14.889, 19.172], [12.746, 11.823, 19.102], [16.95, 14.859, 18.93], [15.658, 21.32, 19.048], [16.073, 18.324, 19.072], [15.536, 23.912, 19.014], [19.501, 24.829, 18.948], [14.771, 13.398, 19.134], [10.626, 13.384, 18.865], [14.785, 16.119, 18.882], [17.95, 20.058, 19.142], [13.739, 19.708, 18.904], [17.966, 22.806, 18.929], [17.041, 25.874, 18.989], [14.46, 15.023, 21.081], [14.938, 11.915, 21.08], [14.165, 17.923, 20.904], [17.723, 21.502, 21.076], [13.536, 21.028, 21.044], [17.363, 24.327, 20.986], [16.854, 27.519, 20.953], [12.682, 13.278, 21.076], [19.107, 26.116, 21.063], [12.134, 16.357, 21.113], [15.877, 19.793, 21.052], [16.448, 16.542, 20.884], [15.355, 22.724, 21.128], [19.7, 23.073, 20.924], [12.42, 14.806, 23.022], [12.856, 11.788, 23.022], [16.559, 15.184, 23.022], [15.688, 21.22, 23.022], [16.123, 18.202, 23.022], [15.252, 24.238, 23.022], [19.39, 24.615, 23.022], [14.707, 13.486, 23.022], [10.569, 13.109, 23.022], [14.272, 16.504, 23.022], [17.975, 19.9, 23.022], [13.836, 19.522, 23.022], [17.539, 22.918, 23.022], [17.103, 25.936, 23.022], [14.49, 14.995, 25.077], [14.925, 11.977, 25.077], [14.054, 18.013, 25.077], [17.757, 21.409, 25.077], [13.618, 21.031, 25.077], [17.321, 24.427, 25.077], [16.886, 27.445, 25.077], [12.638, 13.297, 25.077], [19.173, 26.124, 25.077], [12.202, 16.316, 25.077], [15.905, 19.711, 25.077], [16.341, 16.693, 25.077], [15.47, 22.729, 25.077], [19.608, 23.106, 25.077]]}, "run_times": ["search of a film's placings with PET-MAD (144 atoms): 116 s on 16 vCPUs (AMD EPYC).", "r²SCAN+rVV10 relaxation of a slab, 5 runs (56 to 144 atoms): 64 to 1,056 s each on 16 vCPUs (AMD EPYC, Intel Xeon)."]}